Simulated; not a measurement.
{"series": "H beside an impurity on one C site of 4H-SiC (at C131) in a stack of nitrided SiO₂ on the polar faces of 4H-SiC, by the impurity", "what_changes": "the impurity", "about": "These values are gathered from the members' own records, and the series may have further members that aren't given here. A pair of members is compared in the methods that have both. The methods disagree on it if two put it in opposite orders, each by more than any stated margin, and it's otherwise too close to tell if one is within that margin. Signs are counted likewise. A percentage is null where the mean size is within the margin. Agreement between methods doesn't show that they're right.", "quantities": [{"quantity": "the binding energy against the free atoms or radicals, in eV, with the Fermi level at mid-gap in 4H-SiC", "methods_and_checks": ["Plane-wave PAW DFT, with waves that fade out about a cutoff of 510 eV and end at 561, the one k-point (¼, ¼, ¼) and 0.01 eV of Gaussian smearing. The meta-GGA r²SCAN and the screened hybrid HSE06 each relaxed all the atoms, at a fixed lattice. The learned potential PET-MAD proposed the forms. Each defect is in its lowest held charge, and a group such as OH is whole unless a note says otherwise. A layer's band edges are calculated apart, in the same functional on a k-mesh, and lined up by the potential at its inner atoms. They are the bulk material's, and lack a thin layer's confinement, though a monolayer's are those of the lone sheet. A crystal's have r²SCAN's shift from spin–orbit coupling, which nothing else has, and a glass's lie in the tails of its bands. Against 10 measured activation energies of H₂'s reaction with dangling bonds and of the H's loss, with zero-point terms, HSE06 was 0.35 eV off on average (16% of their size). That missed our marks, but beat predicting no change between like cases. The others' mean misses were: HISS 0.36 eV (17%), r²SCAN 0.39 eV (18%). At the Si and Ge of a channel, its barriers counted from H₂ in the gas were on average 0.33 eV too low (21%), and its energies to free an H atom 0.48 eV too high (18%). Some of the measured barriers count from H₂ dissolved in the oxide, which could move that first error by 0.1 eV (6%) either way. Those are all in Si, SiGe, SiC or SiO₂, and no other material's, passivant's or step's energy was checked. r²SCAN's anharmonic X–H stretches were on average 2.6% from 12 measured ones, some of them on free surfaces. That failed our check, as it did no better between like cases than predicting no change. Against 10 measured levels of dangling bonds at Si and SiC under SiO₂, HSE06 was 0.58 eV off on average (28% of the gap). That failed our check, as it did no better between like cases than predicting no change. On Si its +1/0 levels were on average 0.31 eV too low (28%), and its 0/−1 levels 0.13 eV too high (12%). On SiC those of a C adatom over a second-layer C, which may not be the measured centre, were 2.01 eV too high (62%). On the hollow site, which was tried afterwards, its +1/0 level was 0.43 eV too low (13%), and its 0/−1 level 0.92 eV too high (28%). Against 46 measured levels of main-group defects in bulk crystals, placed in the middle of such stacks' channels, HSE06 gave a value for 43, and was 0.13 eV off on average (7% of the gap). That missed our marks, but beat predicting no change between like cases. Against 24 measured levels of transition metals placed likewise, HSE06 was 0.18 eV off on average (13% of the gap). That passed our check. Against 9 measured levels in insulators, which are less surely assigned, HSE06 gave a value for 7, and was 0.54 eV off on average (8% of the insulator's calculated gap), mostly too low. That missed our marks, but beat predicting no change between like cases. Against 36 measured valence offsets at insulators, HSE06 was 0.73 eV off on average (36% of their size), mostly too low. That missed our marks, but beat predicting no change between like cases. HSE06's isotropic hyperfine couplings were a median of 22% from 9 measured ones. That missed our marks, but beat predicting no change between like cases."], "members": [{"member": "N", "note": "At mid-gap HSE06 has the charge +1 when bare, and 0 with the passivant. Bare: In HSE06's charge 0 the unpaired carrier is diffuse, with 29% of its spin near the defect and at most 14% on any atom, and the level +1/0 lies near or past a band edge. So that may be a shallow state which this small cell confines, and whose depth it can't give.", "HSE06": 0.5, "HISS": 0.35, "r²SCAN": 0.69}, {"member": "O", "note": "At mid-gap HSE06 has the charge +2 when bare, and +1 with the passivant.", "HSE06": 2.04, "HISS": 2.08, "r²SCAN": 2.19}], "agreement": {"margin": 0.05, "all methods": {"on_each_member's_sign": {"agree": 2, "disagree": 0}, "on_each_pair's_order": {"agree": 1, "disagree": 0}}, "HISS against HSE06": {"on_each_member's_sign": {"agree": 2, "disagree": 0}, "on_each_pair's_order": {"agree": 1, "disagree": 0}, "mean_difference": -0.055, "mean_absolute_difference_as_percent_of_the_mean_size": 7.5, "mean_absolute_difference_in_changes_between_members_as_percent_of_their_mean_size": 12.3}, "r²SCAN against HSE06": {"on_each_member's_sign": {"agree": 2, "disagree": 0}, "on_each_pair's_order": {"agree": 1, "disagree": 0}, "mean_difference": 0.17, "mean_absolute_difference_as_percent_of_the_mean_size": 13.4, "mean_absolute_difference_in_changes_between_members_as_percent_of_their_mean_size": 2.6}}}, {"quantity": "the energy that passivation takes up, in eV, with atoms exchanged with their elements and the Fermi level at mid-gap in 4H-SiC", "methods_and_checks": ["Plane-wave PAW DFT, with waves that fade out about a cutoff of 510 eV and end at 561, the one k-point (¼, ¼, ¼) and 0.01 eV of Gaussian smearing. The meta-GGA r²SCAN and the screened hybrid HSE06 each relaxed all the atoms, at a fixed lattice. The learned potential PET-MAD proposed the forms. Each defect is in its lowest held charge, and a group such as OH is whole unless a note says otherwise. A layer's band edges are calculated apart, in the same functional on a k-mesh, and lined up by the potential at its inner atoms. They are the bulk material's, and lack a thin layer's confinement, though a monolayer's are those of the lone sheet. A crystal's have r²SCAN's shift from spin–orbit coupling, which nothing else has, and a glass's lie in the tails of its bands. Against 10 measured activation energies of H₂'s reaction with dangling bonds and of the H's loss, with zero-point terms, HSE06 was 0.35 eV off on average (16% of their size). That missed our marks, but beat predicting no change between like cases. The others' mean misses were: HISS 0.36 eV (17%), r²SCAN 0.39 eV (18%). At the Si and Ge of a channel, its barriers counted from H₂ in the gas were on average 0.33 eV too low (21%), and its energies to free an H atom 0.48 eV too high (18%). Some of the measured barriers count from H₂ dissolved in the oxide, which could move that first error by 0.1 eV (6%) either way. Those are all in Si, SiGe, SiC or SiO₂, and no other material's, passivant's or step's energy was checked. r²SCAN's anharmonic X–H stretches were on average 2.6% from 12 measured ones, some of them on free surfaces. That failed our check, as it did no better between like cases than predicting no change. Against 10 measured levels of dangling bonds at Si and SiC under SiO₂, HSE06 was 0.58 eV off on average (28% of the gap). That failed our check, as it did no better between like cases than predicting no change. On Si its +1/0 levels were on average 0.31 eV too low (28%), and its 0/−1 levels 0.13 eV too high (12%). On SiC those of a C adatom over a second-layer C, which may not be the measured centre, were 2.01 eV too high (62%). On the hollow site, which was tried afterwards, its +1/0 level was 0.43 eV too low (13%), and its 0/−1 level 0.92 eV too high (28%). Against 46 measured levels of main-group defects in bulk crystals, placed in the middle of such stacks' channels, HSE06 gave a value for 43, and was 0.13 eV off on average (7% of the gap). That missed our marks, but beat predicting no change between like cases. Against 24 measured levels of transition metals placed likewise, HSE06 was 0.18 eV off on average (13% of the gap). That passed our check. Against 9 measured levels in insulators, which are less surely assigned, HSE06 gave a value for 7, and was 0.54 eV off on average (8% of the insulator's calculated gap), mostly too low. That missed our marks, but beat predicting no change between like cases. Against 36 measured valence offsets at insulators, HSE06 was 0.73 eV off on average (36% of their size), mostly too low. That missed our marks, but beat predicting no change between like cases. HSE06's isotropic hyperfine couplings were a median of 22% from 9 measured ones. That missed our marks, but beat predicting no change between like cases."], "members": [{"member": "N", "note": "At mid-gap HSE06 has the charge +1 when bare, and 0 with the passivant. Bare: In HSE06's charge 0 the unpaired carrier is diffuse, with 29% of its spin near the defect and at most 14% on any atom, and the level +1/0 lies near or past a band edge. So that may be a shallow state which this small cell confines, and whose depth it can't give.", "HSE06": 1.77, "HISS": 1.91, "r²SCAN": 1.65}, {"member": "O", "note": "At mid-gap HSE06 has the charge +2 when bare, and +1 with the passivant.", "HSE06": 0.23, "HISS": 0.18, "r²SCAN": 0.14}], "agreement": {"margin": 0.05, "all methods": {"on_each_member's_sign": {"agree": 2, "disagree": 0}, "on_each_pair's_order": {"agree": 1, "disagree": 0}}, "HISS against HSE06": {"on_each_member's_sign": {"agree": 2, "disagree": 0}, "on_each_pair's_order": {"agree": 1, "disagree": 0}, "mean_difference": 0.045, "mean_absolute_difference_as_percent_of_the_mean_size": 9.5, "mean_absolute_difference_in_changes_between_members_as_percent_of_their_mean_size": 12.3}, "r²SCAN against HSE06": {"on_each_member's_sign": {"agree": 2, "disagree": 0}, "on_each_pair's_order": {"agree": 1, "disagree": 0}, "mean_difference": -0.105, "mean_absolute_difference_as_percent_of_the_mean_size": 10.5, "mean_absolute_difference_in_changes_between_members_as_percent_of_their_mean_size": 1.9}}}, {"quantity": "the level +2/+1 with the passivant, in eV over the valence edge of 4H-SiC", "methods_and_checks": ["Plane-wave PAW DFT, with waves that fade out about a cutoff of 510 eV and end at 561, the one k-point (¼, ¼, ¼) and 0.01 eV of Gaussian smearing. The meta-GGA r²SCAN and the screened hybrid HSE06 each relaxed all the atoms, at a fixed lattice. The learned potential PET-MAD proposed the forms. Each defect is in its lowest held charge, and a group such as OH is whole unless a note says otherwise. A layer's band edges are calculated apart, in the same functional on a k-mesh, and lined up by the potential at its inner atoms. They are the bulk material's, and lack a thin layer's confinement, though a monolayer's are those of the lone sheet. A crystal's have r²SCAN's shift from spin–orbit coupling, which nothing else has, and a glass's lie in the tails of its bands. Against 10 measured activation energies of H₂'s reaction with dangling bonds and of the H's loss, with zero-point terms, HSE06 was 0.35 eV off on average (16% of their size). That missed our marks, but beat predicting no change between like cases. The others' mean misses were: HISS 0.36 eV (17%), r²SCAN 0.39 eV (18%). At the Si and Ge of a channel, its barriers counted from H₂ in the gas were on average 0.33 eV too low (21%), and its energies to free an H atom 0.48 eV too high (18%). Some of the measured barriers count from H₂ dissolved in the oxide, which could move that first error by 0.1 eV (6%) either way. Those are all in Si, SiGe, SiC or SiO₂, and no other material's, passivant's or step's energy was checked. r²SCAN's anharmonic X–H stretches were on average 2.6% from 12 measured ones, some of them on free surfaces. That failed our check, as it did no better between like cases than predicting no change. Against 10 measured levels of dangling bonds at Si and SiC under SiO₂, HSE06 was 0.58 eV off on average (28% of the gap). That failed our check, as it did no better between like cases than predicting no change. On Si its +1/0 levels were on average 0.31 eV too low (28%), and its 0/−1 levels 0.13 eV too high (12%). On SiC those of a C adatom over a second-layer C, which may not be the measured centre, were 2.01 eV too high (62%). On the hollow site, which was tried afterwards, its +1/0 level was 0.43 eV too low (13%), and its 0/−1 level 0.92 eV too high (28%). Against 46 measured levels of main-group defects in bulk crystals, placed in the middle of such stacks' channels, HSE06 gave a value for 43, and was 0.13 eV off on average (7% of the gap). That missed our marks, but beat predicting no change between like cases. Against 24 measured levels of transition metals placed likewise, HSE06 was 0.18 eV off on average (13% of the gap). That passed our check. Against 9 measured levels in insulators, which are less surely assigned, HSE06 gave a value for 7, and was 0.54 eV off on average (8% of the insulator's calculated gap), mostly too low. That missed our marks, but beat predicting no change between like cases. Against 36 measured valence offsets at insulators, HSE06 was 0.73 eV off on average (36% of their size), mostly too low. That missed our marks, but beat predicting no change between like cases. HSE06's isotropic hyperfine couplings were a median of 22% from 9 measured ones. That missed our marks, but beat predicting no change between like cases."], "members": [{"member": "N", "note": "In HSE06 these two charges are never the lowest together. Bare: In HSE06's charge 0 the unpaired carrier is diffuse, with 29% of its spin near the defect and at most 14% on any atom, and the level +1/0 lies near or past a band edge. So that may be a shallow state which this small cell confines, and whose depth it can't give.", "HSE06": 2.1, "HISS": 2.47, "TASK": 1.79, "r²SCAN": 1.6}, {"member": "O", "note": "In HSE06 these two charges are never the lowest together.", "HSE06": -1.18, "HISS": -1.08, "TASK": -1.54, "r²SCAN": -1.44}], "agreement": {"margin": 0.05, "HISS against HSE06": {"on_each_member's_sign": {"agree": 2, "disagree": 0}, "on_each_pair's_order": {"agree": 1, "disagree": 0}, "mean_difference": 0.235, "mean_absolute_difference_as_percent_of_the_mean_size": 14.3, "mean_absolute_difference_in_changes_between_members_as_percent_of_their_mean_size": 8.2}, "TASK against HSE06": {"on_each_member's_sign": {"agree": 2, "disagree": 0}, "on_each_pair's_order": {"agree": 1, "disagree": 0}, "mean_difference": -0.335, "mean_absolute_difference_as_percent_of_the_mean_size": 20.4, "mean_absolute_difference_in_changes_between_members_as_percent_of_their_mean_size": 1.5}, "r²SCAN against HSE06": {"on_each_member's_sign": {"agree": 2, "disagree": 0}, "on_each_pair's_order": {"agree": 1, "disagree": 0}, "mean_difference": -0.38, "mean_absolute_difference_as_percent_of_the_mean_size": 23.2, "mean_absolute_difference_in_changes_between_members_as_percent_of_their_mean_size": 7.3}}}, {"quantity": "the level +1/0 with the passivant, in eV over the valence edge of 4H-SiC", "methods_and_checks": ["Plane-wave PAW DFT, with waves that fade out about a cutoff of 510 eV and end at 561, the one k-point (¼, ¼, ¼) and 0.01 eV of Gaussian smearing. The meta-GGA r²SCAN and the screened hybrid HSE06 each relaxed all the atoms, at a fixed lattice. The learned potential PET-MAD proposed the forms. Each defect is in its lowest held charge, and a group such as OH is whole unless a note says otherwise. A layer's band edges are calculated apart, in the same functional on a k-mesh, and lined up by the potential at its inner atoms. They are the bulk material's, and lack a thin layer's confinement, though a monolayer's are those of the lone sheet. A crystal's have r²SCAN's shift from spin–orbit coupling, which nothing else has, and a glass's lie in the tails of its bands. Against 10 measured activation energies of H₂'s reaction with dangling bonds and of the H's loss, with zero-point terms, HSE06 was 0.35 eV off on average (16% of their size). That missed our marks, but beat predicting no change between like cases. The others' mean misses were: HISS 0.36 eV (17%), r²SCAN 0.39 eV (18%). At the Si and Ge of a channel, its barriers counted from H₂ in the gas were on average 0.33 eV too low (21%), and its energies to free an H atom 0.48 eV too high (18%). Some of the measured barriers count from H₂ dissolved in the oxide, which could move that first error by 0.1 eV (6%) either way. Those are all in Si, SiGe, SiC or SiO₂, and no other material's, passivant's or step's energy was checked. r²SCAN's anharmonic X–H stretches were on average 2.6% from 12 measured ones, some of them on free surfaces. That failed our check, as it did no better between like cases than predicting no change. Against 10 measured levels of dangling bonds at Si and SiC under SiO₂, HSE06 was 0.58 eV off on average (28% of the gap). That failed our check, as it did no better between like cases than predicting no change. On Si its +1/0 levels were on average 0.31 eV too low (28%), and its 0/−1 levels 0.13 eV too high (12%). On SiC those of a C adatom over a second-layer C, which may not be the measured centre, were 2.01 eV too high (62%). On the hollow site, which was tried afterwards, its +1/0 level was 0.43 eV too low (13%), and its 0/−1 level 0.92 eV too high (28%). Against 46 measured levels of main-group defects in bulk crystals, placed in the middle of such stacks' channels, HSE06 gave a value for 43, and was 0.13 eV off on average (7% of the gap). That missed our marks, but beat predicting no change between like cases. Against 24 measured levels of transition metals placed likewise, HSE06 was 0.18 eV off on average (13% of the gap). That passed our check. Against 9 measured levels in insulators, which are less surely assigned, HSE06 gave a value for 7, and was 0.54 eV off on average (8% of the insulator's calculated gap), mostly too low. That missed our marks, but beat predicting no change between like cases. Against 36 measured valence offsets at insulators, HSE06 was 0.73 eV off on average (36% of their size), mostly too low. That missed our marks, but beat predicting no change between like cases. HSE06's isotropic hyperfine couplings were a median of 22% from 9 measured ones. That missed our marks, but beat predicting no change between like cases."], "members": [{"member": "N", "note": "In HSE06 these two charges are never the lowest together. Bare: In HSE06's charge 0 the unpaired carrier is diffuse, with 29% of its spin near the defect and at most 14% on any atom, and the level +1/0 lies near or past a band edge. So that may be a shallow state which this small cell confines, and whose depth it can't give.", "HSE06": 0.78, "HISS": 1.18, "TASK": 0.37, "r²SCAN": 0.51}, {"member": "O", "HSE06": 2.87, "HISS": 3.33, "TASK": 2.66, "r²SCAN": 2.38}], "agreement": {"margin": 0.05, "HISS against HSE06": {"on_each_member's_sign": {"agree": 2, "disagree": 0}, "on_each_pair's_order": {"agree": 1, "disagree": 0}, "mean_difference": 0.43, "mean_absolute_difference_as_percent_of_the_mean_size": 23.6, "mean_absolute_difference_in_changes_between_members_as_percent_of_their_mean_size": 2.9}, "TASK against HSE06": {"on_each_member's_sign": {"agree": 2, "disagree": 0}, "on_each_pair's_order": {"agree": 1, "disagree": 0}, "mean_difference": -0.31, "mean_absolute_difference_as_percent_of_the_mean_size": 17.0, "mean_absolute_difference_in_changes_between_members_as_percent_of_their_mean_size": 9.6}, "r²SCAN against HSE06": {"on_each_member's_sign": {"agree": 2, "disagree": 0}, "on_each_pair's_order": {"agree": 1, "disagree": 0}, "mean_difference": -0.38, "mean_absolute_difference_as_percent_of_the_mean_size": 20.8, "mean_absolute_difference_in_changes_between_members_as_percent_of_their_mean_size": 10.5}}}]}